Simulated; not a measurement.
{"formula": "AgCuPO4", "space_group": "Pbca", "property": "surface energy and band edges", "of": {"face": "(1 0 2)", "termination": "AgO, with half a plane of O at 0.76 Å, half a plane of O at 1.14 Å, P at 1.52 Å, Cu at 1.68 Å, PO at 1.78 Å and 2 O at 2.17 Å beneath it as cut"}, "method": {"name": "r²SCAN on a slab", "program": "dft", "known_error": "Magnets with a gap are untested, and on ten faces of other crystals ionisation energies were on average 0.8 eV too low in r²SCAN and 0.4 eV off in HSE06, and up to 1.7 and 1.1 too low."}, "notes": ["The slab was started in the crystal's magnetic order, and no other was tried at the face.", "The band edges are the crystal's own, and leave out the face's states in the gap.", "The moments are sizes, for each element's outermost atoms, however deep those lie. Each is within a sphere whose radius is about 0.4 of its atom's shortest bond, so a change in that bond at the face changes the value by that alone.", "The cut isn't flat, but goes round some atoms.", "The slab's atoms weren't shaken in DFT, so any distortion that orders the orbitals at the face may have been missed. In our tests with a U on six faces whose ions have a choice of orbitals, shaking lowered two surface energies, by 12 and 23%.", "The slab is bare and stoichiometric. A learned potential (PET-OMat) chose its cut and starting positions, from which r²SCAN relaxed it, with its middle held. A reconstruction may have been missed.", "The remaining notes are on the crystal's structure and ground state.", "r²SCAN binds monovalent Cu in oxides too weakly against divalent Cu and the metal, by about 0.1 eV for each Cu atom in our test against measurement. So it makes Cu₂O unstable against CuO and Cu, though the real one is stable.", "r²SCAN can choose the wrong magnetic order, or give one to a crystal that really has none."], "caution": "Some of these results are doubtful; see the notes after them.", "values": {"surface_energy_J_per_m2": 0.6, "ionisation_energy_eV": 6.96, "electron_affinity_eV": 5.73, "gap_at_face_eV": 0.66, "filled_surface_states_above_valence_top_eV": 0.24, "empty_surface_states_below_conduction_bottom_eV": 0.33, "tensile_surface_stress_averaged_over_directions_N_per_m": 0.1, "outer_atoms_move_out_from_slab_middle_A": {"Ag": -0.5, "O": -0.45}, "moment_within_spheres_of_topmost_atoms_μB": {"Cu": 0.59}, "their_moment_within_spheres_in_the_crystal_μB": {"Cu": 0.69}}, "structure": {"cell": {"a": 5.631, "b": 7.568, "c": 15.859}, "sites": [["Ag", "8c", 0.1356, 0.1744, 0.2166], ["Cu", "8c", 0.1139, 0.6815, 0.5234], ["P", "8c", 0.0964, 0.5196, 0.8893], ["O", "8c", 0.0431, 0.6563, 0.1126], ["O", "8c", 0.0518, 0.1639, 0.5639], ["O", "8c", 0.139, 0.5797, 0.7988], ["O", "8c", 0.1658, 0.5035, 0.4377]], "relaxed_in": "r²SCAN", "starting_structure": "a measured one from the Crystallography Open Database", "slab": {"atoms": 280, "thickness_A": 23.0, "surface_cell": {"a": 7.57, "b": 19.45, "gamma": 90.0}}}, "ground_state": {"method": "r²SCAN", "program": "dft", "energy_above_hull_meV_per_atom": 6, "magnetic_order": "antiferromagnetic"}, "notes_on_the_results": {"notes": ["Relaxing moves Ag atoms by up to 2.2 Å, so the values are of a face that has rearranged, and may no longer end as it was cut.", "A calculation of the band edges in HSE06 failed.", "The cut breaks 10.9 Ag–O (2.43 to 2.60 Å) and 10.9 Cu–O (1.94 to 2.20 Å) bonds per nm², besides 2.7 Ag–O (2.75 Å) contacts, for the two new faces together.", "Another cut of this face, which the learned potential puts about as low or lower, wasn't calculated to the end or failed a check.", "The remaining notes are on the crystal's structure and ground state.", "Without a U, the gap in r²SCAN of a compound with moments on an open d shell can be several times too narrow."]}, "run_times": {"this_property": ["The learned potential PET-OMat, first guess at the structure, which DFT may not use (56 atoms): 14 s on 4 vCPUs (AMD EPYC).", "The learned potential PET-OMat, screening and relaxations of candidate slabs, 5 runs: from 10 s (at most 96 atoms) to 35 min (at most 200 atoms, 12 faces) on 16 vCPUs, summing to 48 min.", "r²SCAN relaxation in a fixed cell, 8 runs (spin-polarised, cell with vacuum): from 50 s (56 atoms, 9 k-points, 7 steps) to 9.1 min (112 atoms, 12 k-points, 6 steps) on 16 vCPUs, summing to 36 min.", "r²SCAN relaxation in a fixed cell (280 atoms, 6 k-points, spin-polarised, cell with vacuum, 7 steps): 12 min on 32 vCPUs (Intel Xeon).", "r²SCAN single point, 16 runs (spin-polarised): from 19 s (56 atoms, 9 k-points, cell with vacuum) to 6.4 min (168 atoms, 8 k-points, cell with vacuum) on 16 vCPUs, summing to 41 min.", "r²SCAN single point (280 atoms, 8 k-points, spin-polarised, cell with vacuum): 13 min on 32 vCPUs (Intel Xeon).", "r²SCAN single point with band energies (280 atoms, 8 k-points, bands at 10 k-points, spin-polarised, cell with vacuum): 33 min on 32 vCPUs (Intel Xeon).", "r²SCAN single point with band energies, 4 runs (spin-polarised): from 59 s (56 atoms, 18 k-points, bands at 1 k-point) to 11 min (168 atoms, 10 k-points, bands at 18 k-points, cell with vacuum) on 16 vCPUs, summing to 22 min.", "HSE06 single point with band energies (56 atoms, 12 k-points, bands at 3 k-points, spin-polarised): 82 s on 32 vCPUs (AMD EPYC).", "HSE06 single point, out of memory (168 atoms, 3 k-points, spin-polarised, cell with vacuum): 64 s on 16 vCPUs (AMD EPYC).", "HSE06 single point, 3 runs (spin-polarised, cell with vacuum): from 2.9 min (56 atoms, 9 k-points) to 18 min (112 atoms, 6 k-points) on 16 vCPUs, summing to 28 min.", "Together these used 78 vCPU-hours.", "These runs were for 5 cuts of its faces together."]}}